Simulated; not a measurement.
{"formula": "CaZrS3", "space_group": "Pnma", "property": "point defect", "of": {"defect": "Ca vacancy"}, "method": {"name": "r²SCAN supercell at one k-point, searched from several starting structures in PBEsol, corrected for its size, and set against HSE06's band edges", "program": "VASP 6.6.1, with our DFT code for the band edges and the permittivity, and pydefect 0.10.1 for the correction"}, "notes": ["Charges from +4 to −2 were calculated, in a supercell of 60 atoms whose images lie 9.6 Å apart. There, at one mean-value k-point, away from Γ, VASP relaxed 56 defect structures with PBEsol, and then, with r²SCAN, the best at each charge that the defect held. A relaxation stops, often at its first step in the second functional, once it is predicted to gain under 4 meV more in the first or 8 meV in the second, and that gain is counted. One that runs out of steps may have up to 50 meV left. The size correction (after Kumagai and Oba) uses a static permittivity of 45 to 46 by axis.", "The remaining notes are on the crystal's structure and ground state.", "The gap in r²SCAN is typically 20 to 30% too narrow, by our tests."], "caution": "Some of these results are doubtful; see the notes after them.", "structure": {"cell": {"a": 7.056, "b": 9.623, "c": 6.556}, "sites": [["Ca", "4c", 0.0921, 0.25, 0.4671], ["Zr", "4a", 0, 0, 0], ["S", "4c", 0.4648, 0.25, 0.6253], ["S", "8d", 0.1904, 0.5635, 0.683]], "relaxed_in": "r²SCAN", "starting_structure": "a calculated one from the Materials Project"}, "values": {"host_band_gap_eV": 2.03, "stable_charges": [4, 2, -2], "further_charges_may_be_stable": true, "transition_levels": [{"charges": "+4/+2", "above_valence_band_eV": 0.2, "below_conduction_band_eV": 1.82}, {"charges": "+2/-2", "above_valence_band_eV": null, "below_conduction_band_eV": null}], "formation_energy_with_fermi_level_at_valence_band_top_eV": {"+4": 0.22, "+2": 0.63, "0": 2.19, "-1": 3.26, "-2": 3.56}, "formation_energy_with_fermi_level_in_mid_gap_eV": 1.54, "growth_for_these_energies": {"favours_the_defect": "most", "chemical_potentials_from_elements_at_0_K_eV": {"Ca": -4.65}, "in_equilibrium_with": ["the phases into which the crystal would decompose, in its place", "solid ZrS₂ from the Materials Project", "solid Ca₆ZrS₈ from our own calculations", "solid ZrS₃ from the Materials Project"]}, "opposite_growth": {"chemical_potentials_from_elements_at_0_K_eV": {"Ca": -3.58}, "in_equilibrium_with": ["the phases into which the crystal would decompose, in its place", "solid ZrS₂ from the Materials Project", "solid CaZr₄S₈ (structure by analogy)"], "adds_to_formation_energy_eV": 1.07}}, "ground_state": {"method": "r²SCAN", "program": "our DFT code", "energy_above_hull_meV_per_atom": 29, "magnetic_order": "none"}, "notes_on_the_results": {"notes": ["Aligned by the mean electrostatic potential, HSE06's valence-band top lies 0.33 eV below r²SCAN's, and its conduction-band bottom 0.15 eV above r²SCAN's, whose gap is 1.55 eV with the supercell's settings. Unless it is said below, a deep level stays put while those edges move, so its depth changes by that edge's shift.", "The level (+4/+2) takes more than one electron at once (negative U), and there the charge +3 lies 0.58 eV higher. It isn't clear whether one of its orbitals shifts with a band edge from r²SCAN to HSE06, which leaves its donor level and its acceptor level unsettled.", "At a charge of −2, its 8 nearest S (at first 2.82 to 3.40 Å away) move by up to 0.2 Å outwards and 0.1 Å inwards. At a charge of +2, one S atom nearby moves 2.8 Å, into the empty site, and then has 2 S at 2.07 Å. At a charge of +4, one S atom nearby moves 2.1 Å towards the site, and then has 2 S at 2.07 to 2.12 Å, and 5 atoms have between them formed 3 S–S bonds of 2.07 to 2.12 Å.", "At a charge of 0 it or the atoms near it can rearrange, but the best such structure that was found misses being stable by 0.09 eV where it comes nearest: its 8 nearest S (at first 2.82 to 3.40 Å away) move by up to 0.2 Å outwards and 0.4 Å inwards, and two S have formed a bond of 2.11 Å.", "These energies put the crystal 29 meV per atom above its competing phases of other formulas, which is within the functional's error, so it is taken as level with them, which narrows the chemical potentials' range or fixes them.", "The following capture's numbers are only for information, and aren't settled, since its level may in truth be shallow. At a charge of −1 the defect can capture an electron from the conduction-band bottom, which frees 1.72 eV. The atoms then move, by 3.3 amu^½ Å in mass-weighted distance, and give 0.57 eV to phonons, so the emission peaks at 1.15 eV. Of that relaxation, 0.15 eV is the correction for the cell's size, mostly for the ions' polarisation beyond it. The motion and its forces are only those within the cell. By the forces that set off that motion, the phonons' mean energy is 29 meV, and so the Huang–Rhys factor is 20. That makes the band 0.30 eV wide at half its height in the cold, and 0.43 eV at 300 K. The two states' parabolas cross 0.58 eV up, which is the classical barrier to capture without light. Any error in HSE06's gap passes into these energies. This capture is at the level (−1/−2), 0.30 eV above the valence-band top and 1.72 eV below the conduction-band bottom. That isn't among the levels above, since the state at a charge of −1 misses being stable by 0.43 eV where it comes nearest. In that state, with one unpaired electron and 68% of the atoms' spin on two S, its 8 nearest S (at first 2.82 to 3.40 Å away) move by up to 0.2 Å outwards and 0.2 Å inwards.", "At a charge of 0 or above, the vacancy's holes can bond the anions around it in many ways. So further starting structures brought those anions together, or moved one towards the empty site. The most promising new structures, if any, were also relaxed in r²SCAN, and count where it finds them clearly lower. A still lower one isn't ruled out. That near the valence-band top, and at so high a charge, (+4/+2) may not lie in the gap at all, given the error of the correction for the cell's size.", "With the Fermi level at the valence-band top, Zr on Ca's site and a distant vacancy of Zr together cost 1.2 eV less, so there this vacancy may turn into such a pair.", "These numbers aren't settled, and are only for information. With the Fermi level at the valence-band top, the formation energy came out at 1.01 eV at a charge of +3 and 2.15 eV at +1. Counted from the valence-band top, the runs put the level (+2/−2) at 0.73 eV.", "With the Fermi level less than 0.25 eV below the conduction-band bottom its energy is below zero, so it would form until it had pushed the Fermi level back.", "The level (+4/+2) lies inside r²SCAN's own valence band, and would leave the gap if it moved with that edge to HSE06's. Only the nearest neighbours are listed, so longer bonds may be left out."], "on_the_method": {"known_error": "This sort of defect wasn't checked systematically, but donors' levels deeper than 0.1 eV were 0.4 eV from measured ones on average, and anion vacancies' 0.6 eV; formation energies were 0.5 eV off for Schottky and Frenkel pairs, nearly all in halides, and a like calculation of neutral oxygen vacancies was 0.8 eV off."}}, "run_times": {"this_property": ["Our DFT code, r²SCAN single point (20 atoms, 24 k-points): 12 s on 4 vCPUs (AMD EPYC).", "Our DFT code, HSE06 single point with band energies (20 atoms, 24 k-points, bands at 5 k-points): 3.0 min on 16 vCPUs (AMD EPYC).", "Our DFT code, r²SCAN single point with band energies (20 atoms, 54 k-points, bands at 4 k-points): 20 s on 4 vCPUs (AMD EPYC).", "Our DFT code, r²SCAN DFPT Γ-point phonons, permittivity and Born charges with their ground state (20 atoms, 36 k-points, 210-point k-mesh for the density and further k-points of its own for the field's response): 2.6 min on 16 vCPUs (AMD EPYC).", "pydefect, finite-size charge corrections, 57 runs: 2 to 4 s each on 4 vCPUs (Intel Xeon), summing to 2.0 min.", "Its runs, timed or not, include those on the perfect crystal, and any on an element, but not those behind its hull of competing phases."]}}